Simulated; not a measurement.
{"formula": "Ba2ScSnO6", "space_group": "Fm-3m", "property": "magnetocrystalline anisotropy and orbital moments", "method": {"name": "r²SCAN with spin–orbit coupling, by second variation with a local stand-in for r²SCAN's exchange–correlation kernel in the spins' response", "program": "dft", "known_error": "On 20 ferromagnetic metals in our tests, given their measured structures and orders, it had the measured easy direction for 15 and the anisotropy constant within a factor of two for 10, but another order can reverse its sign."}, "notes": ["These values belong to the calculated collinear order, which may well not be the real one, and another order would have others.", "The finest k-mesh has 343 points, with 88 empty bands and a smearing of 0.1 eV.", "By its cubic symmetry the crystal has no anisotropy of second order.", "The remaining notes are on the crystal's structure and ground state.", "r²SCAN can give a metal moments that are too large, or that the real one lacks, and can choose the wrong order."], "caution": "The crystal's structure or ground state is in some doubt; see the notes after the results.", "values": {"anisotropy_constant_MJ_per_m3": null}, "structure": {"cell": {"a": 8.316}, "sites": [["Ba", "8c", 0.25, 0.25, 0.25], ["Sc", "4a", 0, 0, 0], ["Sn", "4b", 0.5, 0.5, 0.5], ["O", "24e", 0.2522, 0, 0]], "relaxed_in": "r²SCAN", "starting_structure": "a calculated one from the Alexandria database"}, "ground_state": {"method": "r²SCAN", "program": "dft", "energy_above_hull_meV_per_atom": 24, "magnetic_order": "ferromagnetic"}, "notes_on_the_results": {"notes": ["None of the figures below is given as a value, since it is an oxide or a halide that comes out as a metal, which is often false and then spoils the anisotropy.", "Spin–orbit coupling is added to the collinear state by second variation. In r²SCAN the spin moments within atomic spheres are O 0.17 μB. The net spin moment gives μ₀M = 0.08 T.", "Orbital moments within atomic spheres, in second variation, with the spins along a, and positive where parallel to the atom's spin: O 0.003 μB.", "The remaining notes are on the crystal's structure and ground state.", "The crystal's carriers and moments are those of holes in its anions' p bands. A functional without exact exchange spreads such holes too far, and so can a hybrid on the same symmetric structure. A real crystal would probably trap them, on single anions or in bonds between two, and not be a magnetic metal."]}, "run_times": {"this_property": ["r²SCAN single point with force-theorem magnetic anisotropy (10 atoms, 7×7×7 k-mesh, spin-polarised): 31 s on 4 vCPUs (AMD EPYC)."]}}